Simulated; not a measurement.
{"series": "NH3* + Br* → NH2* + HBr*, on the clean faces of conductors", "what_changes": "the face", "about": "These values are gathered from the members' own records, and the series may have further members that aren't given here. A pair of members is compared in the methods that have both. The methods disagree on it if two put it in opposite orders, each by more than any stated margin, and it's otherwise too close to tell if one is within that margin. Signs are counted likewise. A percentage is null where the mean size is within the margin. Agreement between methods doesn't show that they're right.", "quantities": [{"quantity": "the reaction's energy, in eV", "methods_and_checks": ["Plane-wave PAW DFT. rev-vdW-DF2 made the structures and vibrations, from starts that learned potentials proposed, and r²SCAN+rVV10, optB88-vdW and RPBE are single points on those structures. optB88-vdW is close kin to rev-vdW-DF2, so their agreement shows little, and RPBE has no dispersion, so it binds large fragments too weakly. A star marks what is adsorbed. Each fragment is alone in its cell on a clean face, where a film that grows is crowded and rough. Energies are electronic, with no zero-point energy unless they say so. Against 9 binding energies of H, O and small molecules on Ru, Rh and Ir, derived from measurements, the mean absolute error was 0.33 eV (29% of the mean size) in rev-vdW-DF2, 0.49 (43%) in r²SCAN+rVV10, 0.33 (29%) in optB88-vdW and 0.29 (25%) in RPBE. In rev-vdW-DF2, all of them were too strong. RPBE's error is mostly that of NH₃ and two alkanes, which it binds too weakly or not at all. In rev-vdW-DF2, 7 differences between them of over 0.2 eV (0.61 on average) were 25% off, and 100% had the right sign. So rev-vdW-DF2 missed our pass mark (0.2 eV and 25%, with differences under 50% off and 85% right in sign). Trends between faces are barely tested. No measured case had a halogen, a precursor or a large ligand, or was on Mo or a compound."], "members": [{"member": "Al₃Sc(111)", "rev-vdW-DF2": 1.46, "r²SCAN+rVV10": 1.52, "optB88-vdW": 1.44, "RPBE": 1.49}, {"member": "Al₃Ta(110)", "rev-vdW-DF2": 1.08, "r²SCAN+rVV10": 1.17, "optB88-vdW": 1.07, "RPBE": 1.12}, {"member": "Al₃Ti(110)", "rev-vdW-DF2": 1.02, "r²SCAN+rVV10": 1.11, "optB88-vdW": 1.0, "RPBE": 1.05}, {"member": "C49-TiSi₂(021)", "rev-vdW-DF2": 0.71, "r²SCAN+rVV10": 0.74, "optB88-vdW": 0.68, "RPBE": 0.55}, {"member": "C54-TiSi₂(111)", "rev-vdW-DF2": 0.84, "r²SCAN+rVV10": 0.89, "optB88-vdW": 0.84, "RPBE": 0.77}, {"member": "C54-TiSi₂(131)", "rev-vdW-DF2": 1.76, "r²SCAN+rVV10": 1.84, "optB88-vdW": 1.79, "RPBE": 1.86}, {"member": "D0₂₃-ZrAl₃(110)", "rev-vdW-DF2": 1.03, "r²SCAN+rVV10": 1.13, "optB88-vdW": 1.02, "RPBE": 1.09}, {"member": "HfSi(210)", "rev-vdW-DF2": 1.69, "r²SCAN+rVV10": 1.83, "optB88-vdW": 1.74, "RPBE": 1.91}, {"member": "Mo(110)", "rev-vdW-DF2": 1.73, "r²SCAN+rVV10": 1.87, "optB88-vdW": 1.74, "RPBE": 1.83}, {"member": "Mo(111)", "rev-vdW-DF2": 1.81, "r²SCAN+rVV10": 1.98, "optB88-vdW": 1.8, "RPBE": 1.81}, {"member": "Mo(321)", "rev-vdW-DF2": 1.42, "r²SCAN+rVV10": 1.52, "optB88-vdW": 1.45, "RPBE": 1.54}, {"member": "Mo₅Si₃(110)", "rev-vdW-DF2": 1.16, "r²SCAN+rVV10": 1.27, "optB88-vdW": 1.14, "RPBE": 1.07}, {"member": "NbSi₂(10-12)", "rev-vdW-DF2": 0.93, "r²SCAN+rVV10": 0.99, "optB88-vdW": 0.9, "RPBE": 0.85}, {"member": "ScSi(010)", "rev-vdW-DF2": 1.84, "r²SCAN+rVV10": 2.02, "optB88-vdW": 1.85, "RPBE": 1.97}, {"member": "TaSi₂(10-12)", "rev-vdW-DF2": 0.86, "r²SCAN+rVV10": 0.93, "optB88-vdW": 0.81, "RPBE": 0.77}, {"member": "TiSi(210)", "rev-vdW-DF2": 1.49, "r²SCAN+rVV10": 1.58, "optB88-vdW": 1.55, "RPBE": 1.58}, {"member": "W(110)", "rev-vdW-DF2": 1.63, "r²SCAN+rVV10": 1.79, "optB88-vdW": 1.6, "RPBE": 1.62}, {"member": "ZrSi₂(021)", "rev-vdW-DF2": 0.95, "r²SCAN+rVV10": 1.01, "optB88-vdW": 0.94, "RPBE": 0.97}, {"member": "hexagonal MoSi₂(10-11)", "note": "Br* moves an atom of the slab by 0.8 Å, so it doesn't simply lie on the face as that was cut.", "rev-vdW-DF2": 0.87, "r²SCAN+rVV10": 1.0, "optB88-vdW": 0.81, "RPBE": 0.75}, {"member": "tetragonal MoSi₂(110)", "rev-vdW-DF2": 1.33, "r²SCAN+rVV10": 1.38, "optB88-vdW": 1.36, "RPBE": 1.45}, {"member": "tetragonal MoSi₂(112)", "rev-vdW-DF2": 1.2, "r²SCAN+rVV10": 1.34, "optB88-vdW": 1.16, "RPBE": 1.22}, {"member": "β-Mo₂N(001)", "note": "NH3* had the program's warning on its electronic state: density in vacuum.", "rev-vdW-DF2": 1.96, "r²SCAN+rVV10": 2.08, "optB88-vdW": 1.95, "RPBE": 1.88}, {"member": "γ-TiAl(110)", "rev-vdW-DF2": 1.02, "r²SCAN+rVV10": 1.13, "optB88-vdW": 1.0, "RPBE": 1.1}, {"member": "ε-TaN(10-11)", "rev-vdW-DF2": 1.5, "r²SCAN+rVV10": 1.63, "optB88-vdW": 1.5, "RPBE": 1.61}]}, {"quantity": "the barrier, as the rise from the reactants to the highest of them, the top and the products, in eV"}]}